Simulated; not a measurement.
{"formula": "La6CuTe2", "space_group": "P-62m", "property": "relaxed structure and formation energy", "method": {"name": "r²SCAN+rVV10", "program": "dft", "known_error": "On compounds with a large volume per atom in our tests, it missed measured formation enthalpies by 0.06 eV per atom and volumes by 1.7% on average. Its competing phases and elements may have used any of our builds. Put on one zero, their energies agreed within 0.13 meV per atom in nine of ten, but about one magnetic run in fifty ended in another state."}, "notes": ["A learned potential took the relaxation's first steps, and DFT finished it. No distortion of lower symmetry was looked for, except any that an order of spins or orbitals brings, so the crystal may be unstable against one.", "The values with spin–orbit coupling rest on a further run, with no atom moved and the spins started along c. All the others leave it out.", "The hull is built from a list of measured and predicted phases of these elements, in the same method. Most of those were relaxed by a learned potential and then loosely by DFT, which in a few left the potential's cell as it was.", "In our tests the cohesive energies of 22 transition metals missed by 0.4 eV per atom on average, and a compound carries its elements' errors in proportion.", "The states at the Fermi level are averaged over about 0.1 eV.", "A label such as La1 counts that element's sites, in the structure's order.", "The formation energy is relative to double hcp La, fcc Cu and trigonal Te."], "caution": "Some of these results are doubtful; see the notes after them.", "values": {"formation_energy_eV_per_atom": -0.842, "energy_above_hull_meV_per_atom": 18, "cohesive_energy_eV_per_atom": 4.68, "band_gap_eV": 0.0, "states_at_fermi_level_per_eV_per_atom": 0.87, "unenhanced_sommerfeld_coefficient_mJ_per_K2_per_mol_of_atoms": 2.05, "density_g_per_cm3": 6.88, "volume_Å3_per_atom": 30.88, "magnetic_order": "ferrimagnetic", "kind_of_order_is_decided_in_this_method": false, "net_moment_μB_per_formula_unit": 0.52, "formation_energy_with_spin_orbit_eV_per_atom": -0.84, "band_gap_with_spin_orbit_eV": 0.0, "dimensions_of_bonding": 3, "is_polar": false, "nearest_neighbours_Å": {"La–Cu": 2.98, "La–Te": 3.34}, "neighbours": {"La1": "4 Te at 3.34 Å, 6 La (2 at 3.58 and 4 at 3.86 Å) and 1 Cu at 3.75 Å", "La2": "2 Cu at 2.98 Å (88° apart), 2 Te at 3.40 Å and 8 La (2 at 3.58, 2 at 3.71 and 4 at 3.86 Å)", "Cu": "9 La (6 at 2.98 and 3 at 3.75 Å)", "Te": "9 La (6 at 3.34 and 3 at 3.40 Å)"}, "lowest_mixture_of_other_formulas": [{"formula": "La2Te", "space_group": "I4/mmm", "share_of_atoms": 0.667, "formation_energy_eV_per_atom": -1.236, "structure_is_from": "Alexandria"}, {"formula": "La2Cu", "space_group": "Pnma", "share_of_atoms": 0.333, "formation_energy_eV_per_atom": -0.106, "structure_is_by_analogy": true}], "energy_above_that_mixture_meV_per_atom": 18}, "structure": {"cell": {"a": 8.804, "c": 4.14}, "sites": [["La", "3f", 0.4254, 0, 0], ["La", "3g", 0.7567, 0, 0.5], ["Cu", "1a", 0, 0, 0], ["Te", "2d", "1/3", "2/3", 0.5]], "relaxed_in": "r²SCAN+rVV10", "before_relaxation": {"source": "a calculated one from the Alexandria database", "space_group": "P-62m", "cell": {"a": 8.903, "c": 4.085}, "sites": [["La", "3f", 0.4251, 0, 0], ["La", "3g", 0.7533, 0, 0.5], ["Cu", "1a", 0, 0, 0], ["Te", "2d", "1/3", "2/3", 0.5]]}}, "notes_on_the_results": {"notes": ["Through its 4 Te, La1 shares edges with 8 La, and corners with 16 La (La–Te–La 70 to 142°). Through its 2 Te, La2 shares edges with 2 La, and corners with 12 La (La–Te–La 70 to 142°). That count leaves out Cu.", "Learned potentials relaxed some other structures of this formula and put them higher, and DFT didn't calculate them, so one may still be lower. The nearest is in space group Pnma, and is estimated to lie about 40 meV per atom higher.", "The relaxed crystal is itself among the listed phases, one from Alexandria.", "The magnetic order is undecided, since the lowest states are too close to rank with confidence. DFT often gives a metal weak moments that the real one lacks, so this one's may not be real.", "In its magnetic order, a distortion shifts atoms by up to 0.03 Å, which is averaged out in the structure that is given.", "Its states at the Fermi level have no value with spin–orbit coupling, since the ground state and the further runs with it and without it don't all have the same net moment, which may or may not be the coupling's doing."]}, "run_times": {"relaxation_and_ground_state": ["The learned potential PET-MAD, first guess at the structure, which DFT may not use (9 atoms): 12 s on 4 vCPUs (AMD EPYC).", "r²SCAN+rVV10 single point, 5 runs (9 atoms): from 16 s (144 k-points, light settings) to 51 s (160 k-points, spin-polarised, light settings) on 4 vCPUs (AMD EPYC), summing to 3.4 min.", "r²SCAN+rVV10 single point, 8 runs (spin-polarised): from 27 s (9 atoms, 144 k-points, light settings) to 3.3 min (18 atoms, 216 k-points) on 16 vCPUs (AMD EPYC), summing to 12 min.", "r²SCAN+rVV10 relaxation, 3 runs (spin-polarised): from 74 s (9 atoms, 225 k-points, 7 steps) to 5.7 min (18 atoms, 216 k-points, 5 steps) on 16 vCPUs (AMD EPYC), summing to 9.1 min.", "r²SCAN+rVV10 single point with band energies (9 atoms, 432 k-points, bands at 160 k-points, spin-polarised): 2.0 min on 16 vCPUs (AMD EPYC).", "r²SCAN+rVV10 single point with density of states (9 atoms, 64 k-points, 512-point k-mesh for the density of states, spin-polarised): 43 s on 16 vCPUs (AMD EPYC).", "r²SCAN+rVV10+SOC single point with density of states (9 atoms, 64 k-points, 512-point k-mesh for the density of states): 2.4 min on 16 vCPUs (AMD EPYC).", "Together these used 7.3 vCPU-hours."]}}